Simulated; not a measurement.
{"material": "amorphous Al₃O₃N", "defect": "interstitial Cl", "method": "These results are calculated by density functional theory, in the hybrid HSE06 unless a key names another functional. The film is modelled by 6 periodic cells, with no surface, which were chosen from 12 for a low energy and a wide gap. First the learned potential PET-MAD-S 1.6 quenched them from the melt at about 60 K/ps, with springs to keep hot anions from pairing. r²SCAN then aged each by keeping whichever of over 100 local disturbances lowered it, and r²SCAN+rVV10 relaxed it to zero stress. Plain r²SCAN then relaxed its atoms once more. Each site is a random hollow of a cell. The film only relaxes about the defect, and isn't melted or annealed with it, so an impurity that was there during growth may be bonded otherwise. The search can move the defect by a bond or more, and to another place at each charge. Our plane-wave PAW DFT code relaxed each charge at fixed volume and spin, first in r²SCAN (500 eV) from distorted starts and from the neighbouring charges' structures, and then in HSE06 (450 eV) from the best of those, at the k-point (¼, ¼, ¼), with Γ too for the band edges. Spin–orbit coupling and zero-point motion are left out. Charged cells have Kumagai and Oba's correction, and vertical levels that of Gake et al., both in our own code, with the film's dielectric constants from perturbation theory in r²SCAN, at Γ in one to three of its cells.", "known_error": "In our tests, mostly on vacancies, H and main-group guests in oxides and nitrides, a site's thermodynamic level in HSE06 moved by 0.05 eV in VASP at the same structures (root mean square), by 0.2 in a cell four times as large, and by 0.2 with 60% more starts, which moved a mean of six sites by 0.1. Most hardly moved, and a few by 1 eV or more. Those starts moved HSE06's vertical levels by 0.4 eV, and formation energies in both HSE06 and r²SCAN by 0.2, apart from two sites in Si₃N₄. Where we compared them, HSE06's gaps of such cells lay from about 1.5 eV under measured ones (SiO₂ and AlN) to about 1 over (Nb₂O₅), so whether a level near an edge is in a real film's gap isn't settled.", "check_against_measurements": "We found no measured level of an identified defect in an amorphous nitride. In HSE06, eleven vertical levels in amorphous oxides were 0.9 eV from measured absorption, photoemission and detrapping energies (root mean square), which misses our bar of 0.6, though an absorption also has the attraction that these leave out. The error in a change was 1.2 eV, against 2.1 for predicting none. HSE06's thermodynamic levels in two silicate glasses failed against redox potentials in melts: under 80% of pairs were in order, and changes were worse than predicting none. A melt compensates each charge and these cells don't, and the errors follow the defect's charge, by about 1 eV for each unit.", "definitions": "A level is the Fermi level at which two relaxed charges are equal in energy, whatever barrier lies between them. A vertical level keeps the atoms of its first charge, and has no attraction between electron and hole. Each method's edges are its own highest filled and lowest empty levels of the same cell with nothing added. They can be tail states, and they and the film's own traps can lie on the miscoordinated atoms that a fast quench leaves. U is the level at which a charge gains an electron less that at which it loses one. It is given only at sites where every carrier is on or beside the defect, so its mean needn't be the difference of the mean levels. A carrier counts as spread if under about half of it lies in a sphere of 15 atoms' volume. So small a cell can't hold a shallow, hydrogen-like state. A state with no unpaired electron is spin-restricted. Each method has its own state of each charge, which is the lowest that it found, except that one with a spread carrier has to be 0.7 eV lower to count, and one with a carrier trapped elsewhere 0.5 eV. Charges that weren't tried can be lower, as the film itself can trap further carriers. A bond is any contact within 0.45 Å of the covalent radii's sum that no third atom bridges at over 80°. Formation energies have the Fermi level at the method's own valence edge, and exchange atoms with Cl₂ molecules. They leave out what the glass itself gained, where undoing the defect shows a gain.", "charges_tried": ["+1", "0", "−1"], "sites": 6, "levels": [{"charges": "+1/0", "above_valence_edge_in_hse06_ev": {"mean": 1.58, "standard_deviation": 0.81, "sites": 6}, "below_conduction_edge_in_hse06_ev": {"mean": 2.99, "standard_deviation": 0.52, "sites": 6}, "above_valence_edge_by_site_in_hse06_ev": [2.03, 2.34, 2.18, 1.74, 0.97, 0.26], "above_valence_edge_where_all_carriers_are_on_or_beside_the_defect_in_hse06_ev": {"mean": 1.63, "standard_deviation": 0.61, "sites": 3}, "above_valence_edge_in_r2scan_ev": {"mean": 0.85, "standard_deviation": 0.76, "sites": 6}, "notes_on_hse06": ["At 2 of the 6 sites a carrier lies mainly on the film's atoms beyond the defect's first neighbours at charge +1 and 0, in a trap that the film has anyway or that the defect made.", "At 1 of the 6 sites a carrier lies mainly on the film's atoms beyond the defect's first neighbours at charge +1, in a trap that the film has anyway or that the defect made.", "At 1 of the 6 sites the spin changes on the atoms beside the Cl, and hardly on the Cl itself."]}, {"charges": "0/−1", "above_valence_edge_in_hse06_ev": {"mean": 1.25, "standard_deviation": 0.45, "sites": 6}, "below_conduction_edge_in_hse06_ev": {"mean": 3.32, "standard_deviation": 0.36, "sites": 6}, "above_valence_edge_by_site_in_hse06_ev": [1.84, 0.94, 1.63, 1.45, 0.88, 0.76], "above_valence_edge_where_all_carriers_are_on_or_beside_the_defect_in_hse06_ev": {"mean": 1.23, "standard_deviation": 0.37, "sites": 4}, "above_valence_edge_in_r2scan_ev": {"mean": 0.63, "standard_deviation": 0.46, "sites": 6}, "notes_on_hse06": ["At 2 of the 6 sites a carrier lies mainly on the film's atoms beyond the defect's first neighbours at charge 0, in a trap that the film has anyway or that the defect made.", "At 2 of the 6 sites the spin changes on the atoms beside the Cl, and hardly on the Cl itself."]}, {"charges": "+1/−1", "above_valence_edge_in_hse06_ev": {"mean": 1.42, "standard_deviation": 0.58, "sites": 6}, "below_conduction_edge_in_hse06_ev": {"mean": 3.15, "standard_deviation": 0.32, "sites": 6}, "above_valence_edge_by_site_in_hse06_ev": [1.93, 1.64, 1.91, 1.59, 0.92, 0.51], "above_valence_edge_where_all_carriers_are_on_or_beside_the_defect_in_hse06_ev": {"mean": 1.47, "standard_deviation": 0.5, "sites": 3}, "above_valence_edge_in_r2scan_ev": {"mean": 0.74, "standard_deviation": 0.54, "sites": 6}, "notes_on_hse06": ["At 3 of the 6 sites a carrier lies mainly on the film's atoms beyond the defect's first neighbours at charge +1, in a trap that the film has anyway or that the defect made."]}], "vertical_levels": [{"from_charge": "+1", "to_charge": "0", "above_valence_edge_in_hse06_ev": {"mean": 4.88, "standard_deviation": 0.38, "sites": 3}, "below_conduction_edge_in_hse06_ev": {"mean": -0.21, "standard_deviation": 0.2, "sites": 3}, "above_valence_edge_by_site_in_hse06_ev": [null, null, 5.25, 4.91, 4.5, null], "notes_on_hse06": ["At 3 of the 6 sites there is no value, as a carrier lay away from the defect, the orbital nearest the gap wasn't the defect's, the changed state wasn't found on it, or a calculation failed. The mean leaves such sites out.", "At 2 of the 6 sites it lies within the conduction band."]}, {"from_charge": "0", "to_charge": "−1", "above_valence_edge_in_hse06_ev": {"mean": 3.36, "standard_deviation": 0.44, "sites": 4}, "below_conduction_edge_in_hse06_ev": {"mean": 1.34, "standard_deviation": 0.36, "sites": 4}, "above_valence_edge_by_site_in_hse06_ev": [null, 3.62, 3.5, 3.62, 2.7, null], "notes_on_hse06": ["At 2 of the 6 sites there is no value, as a carrier lay away from the defect, the orbital nearest the gap wasn't the defect's, the changed state wasn't found on it, or a calculation failed. The mean leaves such sites out."]}], "u_by_charge_in_hse06_ev": {"0": {"mean": -0.31, "standard_deviation": 0.23, "sites": 3}}, "states_in_hse06": [{"charge": "+1", "sites_by_where_its_carriers_lie": {"some trapped elsewhere in the film": 3, "on or beside the defect": 3}, "sites_where_it_is_the_lowest_of_the_charges_tried_somewhere_in_the_gap": 6, "sites_by_unpaired_electrons": {"0": 5, "2": 1}, "sites_by_element_with_most_spin": {"N": 1}, "sites_with_a_new_bond_between_anions": {"Cl–N": 3, "N–O": 2}, "the_guests_spin_and_bonds_are_of": "the 3 of these sites with no carrier elsewhere", "bonds_of_the_added_Cl": {"N": {"mean_number": 1.0, "mean_length_angstrom": 1.79}, "Al": {"mean_number": 1.0, "mean_length_angstrom": 2.45}, "O": {"mean_number": 0.3, "mean_length_angstrom": 2.12}}, "formation_energy_in_hse06_ev": {"mean": 0.18, "standard_deviation": 0.89, "sites": 6}, "formation_energy_in_r2scan_ev": {"mean": 0.59, "standard_deviation": 0.91, "sites": 6}}, {"charge": "0", "sites_by_where_its_carriers_lie": {"on or beside the defect": 4, "some trapped elsewhere in the film": 2}, "sites_where_it_is_the_lowest_of_the_charges_tried_somewhere_in_the_gap": 1, "sites_by_unpaired_electrons": {"1": 6}, "sites_by_element_with_most_spin": {"N": 6}, "the_guests_spin_and_bonds_are_of": "the 4 of these sites with no carrier elsewhere", "spin_on_the_added_Cl_where_the_state_has_unpaired_electrons": {"mean": 0.17, "standard_deviation": 0.07, "sites": 4}, "bonds_of_the_added_Cl": {"Al": {"mean_number": 3.0, "mean_length_angstrom": 2.45}}, "formation_energy_in_hse06_ev": {"mean": 1.76, "standard_deviation": 1.01, "sites": 6}, "formation_energy_in_r2scan_ev": {"mean": 1.44, "standard_deviation": 1.05, "sites": 6}}, {"charge": "−1", "sites_where_it_is_the_lowest_of_the_charges_tried_somewhere_in_the_gap": 6, "sites_by_unpaired_electrons": {"0": 6}, "bonds_of_the_added_Cl": {"Al": {"mean_number": 3.0, "mean_length_angstrom": 2.45}}, "formation_energy_in_hse06_ev": {"mean": 3.01, "standard_deviation": 0.98, "sites": 6}, "formation_energy_in_r2scan_ev": {"mean": 2.07, "standard_deviation": 0.95, "sites": 6}}], "film": {"cells": 6, "atoms_in_a_cell": {"Al": 48, "N": 16, "O": 48}, "atoms_of_all_its_cells_by_number_of_bonds_in_r2scan": {"Al": {"4": 186, "5": 93, "6": 9}, "N": {"3": 4, "4": 92}, "O": {"2": 8, "3": 255, "4": 25}}, "density_in_r2scan_rvv10_g_per_cm3": 3.16, "static_dielectric_constant_in_r2scan": 9.03, "electronic_dielectric_constant_in_r2scan": 3.19, "gap_in_hse06_ev": 4.57, "gap_in_r2scan_ev": 3.68, "cells_found_to_trap_one_hole_stably_with_nothing_added_in_hse06": "6 of 6", "level_of_that_hole_above_valence_edge_in_hse06_ev": {"mean": 0.97, "standard_deviation": 0.38, "sites": 6}, "cells_found_to_trap_one_electron_stably_with_nothing_added_in_hse06": "0 of 6"}, "run_times": ["a batch of r²SCAN relaxations in our DFT code, 100 runs (112 to 113 atoms): 11 to 623 s each on 16 vCPUs (AMD EPYC).", "a batch of r²SCAN single points in our DFT code, 6 runs (112 atoms): 9 to 14 s each on 16 vCPUs (AMD EPYC).", "a batch of HSE06 relaxations in our DFT code, 33 runs (2 to 113 atoms): 10 to 809 s each on 16 vCPUs (AMD EPYC, Intel Xeon).", "a batch of HSE06 single points in our DFT code, 10 runs (112 to 113 atoms): 21 to 191 s each on 16 vCPUs (AMD EPYC)."]}